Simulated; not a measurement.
{"formula": "VPd5Cu4", "space_group": "Pmma", "property": "relaxed structure and formation energy", "method": {"name": "r²SCAN", "program": "dft", "known_error": "On magnetic metals in our tests, it missed measured formation enthalpies by 0.08 eV per atom and volumes by 2% on average. Its competing phases and elements may have used any of our builds. Put on one zero, their energies agreed within 0.13 meV per atom in nine of ten, but about one magnetic run in fifty ended in another state."}, "notes": ["A learned potential took the relaxation's first steps, and DFT finished it. No distortion of lower symmetry was looked for, except any that an order of spins or orbitals brings, so the crystal may be unstable against one.", "The hull is built from a list of measured and predicted phases of these elements, in the same method. Most of those were relaxed by a learned potential and then loosely by DFT, which in a few left the potential's cell as it was.", "In our tests the cohesive energies of 22 transition metals missed by 0.4 eV per atom on average, and a compound carries its elements' errors in proportion.", "The states at the Fermi level are averaged over about 0.1 eV.", "A label such as Pd1 counts that element's sites, in the structure's order.", "The formation energy is relative to bcc V, fcc Pd (ferromagnetic in r²SCAN, unlike the real metal; the moments lower that metal by about 10 meV per Pd atom) and fcc Cu.", "Our list of phases has no other structure of this formula, so none was compared.", "r²SCAN can give a metal moments that are too large, or that the real one lacks, and can choose the wrong order."], "caution": "Some of these results are doubtful; see the notes after them.", "values": {"formation_energy_eV_per_atom": -0.156, "energy_above_hull_meV_per_atom": 23, "cohesive_energy_eV_per_atom": 4.23, "band_gap_eV": 0.0, "states_at_fermi_level_per_eV_per_atom": 0.45, "unenhanced_sommerfeld_coefficient_mJ_per_K2_per_mol_of_atoms": 1.07, "density_g_per_cm3": 10.3, "volume_Å3_per_atom": 13.49, "magnetic_order": "antiferromagnetic", "kind_of_order_is_decided_in_this_method": true, "net_moment_μB_per_formula_unit": 0.0, "dimensions_of_bonding": 3, "is_polar": false, "nearest_neighbours_Å": {"Pd–Cu": 2.56, "V–Pd": 2.63}, "neighbours": {"V": "8 Pd (6 at 2.63 and 2 at 2.64 Å), 4 V (2 at 2.86 and 2 at 3.32 Å) and 2 Cu at 2.90 Å", "Pd1": "8 Cu (2 at 2.58, 4 at 2.60 and 2 at 2.62 Å) and 4 Pd (2 at 2.83 and 2 at 2.89 Å)", "Pd2": "4 Cu (1 at 2.61, 2 at 2.62 and 1 at 2.64 Å), 4 V (3 at 2.63 and 1 at 2.64 Å) and 4 Pd (1 at 2.82, 2 at 2.86 and 1 at 2.91 Å)", "Pd3": "8 Cu at 2.56 to 2.62 Å and 4 Pd (1 at 2.82, 1 at 2.83 and 2 at 2.88 Å)", "Cu1": "8 Pd at 2.56 to 2.64 Å, 3 Cu (1 at 2.80 and 2 at 2.84 Å) and 1 V at 2.90 Å [anticuboctahedron]", "Cu2": "8 Pd at 2.58 to 2.62 Å and 4 Cu (1 at 2.80, 1 at 2.81 and 2 at 2.86 Å) [anticuboctahedron]"}, "lowest_mixture_of_other_formulas": [{"formula": "VPd6Cu5", "space_group": "Cmmm", "share_of_atoms": 0.857, "formation_energy_eV_per_atom": -0.171, "structure_is_from": "Alexandria"}, {"formula": "VPd2", "space_group": "Immm", "share_of_atoms": 0.086, "formation_energy_eV_per_atom": -0.314, "structure_is_from": "the Materials Project"}, {"formula": "PdCu3", "space_group": "P4/mmm", "share_of_atoms": 0.057, "formation_energy_eV_per_atom": -0.102, "structure_is_from": "the Materials Project"}], "energy_above_that_mixture_meV_per_atom": 23}, "structure": {"cell": {"a": 4.331, "b": 14.206, "c": 4.387}, "sites": [["V", "2e", 0.25, 0, 0.2128], ["Pd", "2f", 0.25, 0.5, 0.7186], ["Pd", "4k", 0.25, 0.1026, 0.7133], ["Pd", "4k", 0.25, 0.3011, 0.7162], ["Cu", "4k", 0.25, 0.2042, 0.2086], ["Cu", "4k", 0.25, 0.4012, 0.2131]], "relaxed_in": "r²SCAN", "before_relaxation": {"source": "a calculated one from the Alexandria database", "space_group": "P4/mmm", "cell": {"a": 3.075, "c": 14.744}, "sites": [["V", "1a", 0, 0, 0], ["Pd", "1d", 0.5, 0.5, 0.5], ["Pd", "2h", 0.5, 0.5, 0.1022], ["Pd", "2h", 0.5, 0.5, 0.3011], ["Cu", "2g", 0, 0, 0.2042], ["Cu", "2g", 0, 0, 0.401]]}}, "notes_on_the_results": {"notes": ["In a separate calculation of its elastic constants at 0 K, a strain lowered the structure's energy, so it came out mechanically unstable. These values are for it undistorted.", "The crystal's relaxation began in space group P4/mmm with 10 atoms in the primitive cell, and didn't keep that symmetry.", "Against the structure on which the magnetic orders were first compared, the lowest one's relaxation strains the crystal by up to 3.0% and shifts atoms by up to 0.18 Å."]}, "run_times": {"relaxation_and_ground_state": ["The learned potential PET-OMat, first guess at the structure, which DFT may not use (10 atoms): 10 s on 4 vCPUs (AMD EPYC).", "r²SCAN single point, 7 runs: from 14 s (10 atoms, 256 k-points, light settings) to 77 s (10 atoms, 676 k-points, spin-polarised) on 4 vCPUs (Intel Xeon), summing to 5.1 min.", "r²SCAN single point, 9 runs (spin-polarised): from 40 s (20 atoms, 128 k-points, light settings) to 5.5 min (40 atoms, 256 k-points) on 16 vCPUs (Intel Xeon), summing to 18 min.", "r²SCAN relaxation, 6 runs (spin-polarised): from 36 s (10 atoms, 676 k-points, 4 steps) to 6.8 min (40 atoms, 84 k-points, 9 steps) on 16 vCPUs (Intel Xeon), summing to 16 min.", "r²SCAN single point with band energies (40 atoms, 256 k-points, bands at 110 k-points, spin-polarised): 3.2 min on 16 vCPUs (AMD EPYC).", "Together these used 10 vCPU-hours."]}}